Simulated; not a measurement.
{"formula": "CsNa2Cu3As2", "space_group": "R-3m", "property": "effective masses", "method": {"name": "r²SCAN without spin–orbit coupling or phonons, as the bare bands' conductivity masses, averaged over each edge's carriers at 300 K", "program": "The DFT code and BoltzTraP2 26.3.1"}, "notes": ["A carrier's mass is the harmonic mean over directions.", "The distance to the next band is the least at one k-point, among the states within 0.1 eV of the edge.", "Spin–orbit coupling splits a degenerate valence top, and can make the holes' density-of-states mass lighter.", "Coordinates of k are in the reciprocal axes of the conventional cell."], "caution": "Some of these results are doubtful; see the notes after them.", "values": {"electron_mass_mₑ": 0.19, "electron_masses_by_direction_mₑ": {"in the ab plane": 0.14, "along c": 0.83}, "electron_density_of_states_mass_mₑ": 0.23, "effective_density_of_conduction_states_at_300_K_per_cm3": 2.7e+18, "conduction_bottom_at": "zone-boundary point k = (0, 0, 1.5)", "distance_to_the_next_conduction_band_eV": 1.32, "hole_mass_mₑ": 0.49, "hole_masses_by_direction_mₑ": {"in the ab plane": 0.36, "along c": 1.6}, "hole_density_of_states_mass_mₑ": 0.96, "effective_density_of_valence_states_at_300_K_per_cm3": 2.4e+19, "valence_top_at": "zone-boundary point k = (0, 0, 1.5)", "distance_to_the_next_valence_band_eV": 0.0}, "structure": {"cell": {"a": 5.262, "c": 24.19}, "sites": [["Cs", "3a", 0, 0, 0], ["Na", "6c", 0, 0, 0.4324], ["Cu", "9d", 0.5, 0, 0.5], ["As", "6c", 0, 0, 0.2412]], "relaxed_in": "r²SCAN", "starting_structure": "a calculated one, made by putting other elements into a structure from the Materials Project or the Crystallography Open Database and relaxing it with the learned potential PET-OMat"}, "ground_state": {"method": "r²SCAN", "program": "dft", "energy_above_hull_meV_per_atom": 0, "magnetic_order": "none"}, "notes_on_the_results": {"notes": ["Two bands meet at the valence top, to within 5 meV.", "The gap of these bands, 0.56 eV, is well under HSE06's with spin–orbit coupling, 1.05, so a light band's mass is probably too light.", "The remaining notes are on the crystal's structure and ground state.", "At its size, the gap in r²SCAN is typically 20 to 40% too narrow, by our tests, and can be under half the real one."], "on_the_method": {"known_error": "These bands' gap is far from HSE06's, which our tests don't cover, and a light band's mass can then be off by a factor of two or more."}}, "run_times": {"this_property": ["r²SCAN single point with band energies, 2 runs (8 atoms, 108 k-points): 17 s (bands at 35 k-points) and 23 s (bands at 125 k-points) on 4 vCPUs (Intel Xeon).", "r²SCAN single point with band energies, 4 runs (8 atoms, 108 k-points): from 3 s (bands at 194 k-points) to 20 s (bands at 320 k-points) on 16 vCPUs, summing to 37 s.", "BoltzTraP2, band interpolation and Boltzmann transport (8 atoms, 3 bands, 503 irreducible k-points): 11 s on 4 vCPUs (Intel Xeon).", "Together these used 13 vCPU-minutes."]}}